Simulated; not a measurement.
{"formula": "NaIn2CrCl6", "space_group": "P2_1/c", "property": "electric field gradients and quadrupole couplings", "method": {"name": "r²SCAN+U+rVV10 (U = 1 eV on Cr)", "program": "dft", "known_error": "In our tests on 74 crystals, none a known magnet or with a U, 83 quadrupole couplings lay typically 10% from the measured ones, but small ones can be far off, and in four salts with nearly degenerate d orbitals Fe's Mössbauer splittings were mostly 1.6 to 3 times too large."}, "notes": ["The gradients are for atoms at rest. Vzz is the tensor's principal value of largest size. A coupling is the size of eQVzz/h, for the isotope's tabulated quadrupole moment Q (Stone, IAEA, INDC(NDS)-0833, 2021). A site's number counts its element's sites in the structure's order.", "Spin–orbit coupling is left out, which can move the gradients at and beside In. In our tests it moved some heavy elements' by next to nothing, and Bi's in Bi₂Se₃ by over half.", "The gradients are those of the magnetic state, whose order, uneven filling of the orbitals or slight distortion can give a site a gradient or an asymmetry that the structure's symmetry forbids. Where it makes a site's atoms differ, the largest is given. An NQR line leaves out the hyperfine field of that order, which would split it.", "The remaining notes are on the crystal's structure and ground state.", "In our tests on five chlorides and bromides, the gap in r²SCAN with a U was up to 1.5 eV too narrow.", "r²SCAN+U+rVV10 can choose the wrong magnetic order, or give one to a crystal that really has none."], "structure": {"cell": {"a": 7.025, "b": 7.006, "c": 12.184, "beta": 124.39}, "sites": [["Na", "2a", 0, 0, 0], ["In", "4e", 0.2498, 0.0398, 0.7517], ["Cr", "2d", 0.5, 0, 0.5], ["Cl", "4e", 0.2031, 0.1923, 0.4746], ["Cl", "4e", 0.2926, 0.7244, 0.4818], ["Cl", "4e", 0.3173, -0.0016, 0.2676]], "relaxed_in": "r²SCAN+U+rVV10 (U = 1 eV on Cr)", "starting_structure": "a calculated one from the Alexandria database"}, "values": {"sites": {"Na": {"Vzz_1e21_V_per_m2": 0.153, "asymmetry": 0.2, "isotope": "23Na", "quadrupole_coupling_size_MHz": 0.385, "highest_NQR_line_MHz": 0.194}, "In": {"Vzz_1e21_V_per_m2": 1.9, "asymmetry": 0.51, "isotope": "115In", "quadrupole_coupling_size_MHz": 35.6, "highest_NQR_line_MHz": 5.8}, "Cr": {"Vzz_1e21_V_per_m2": 0.31, "asymmetry": 0.25, "isotope": "53Cr", "quadrupole_coupling_size_MHz": 1.13, "highest_NQR_line_MHz": 0.57}, "Cl1": {"Vzz_1e21_V_per_m2": 10.8, "asymmetry": 0.11, "Vzz_axis": "towards a neighbouring Cr", "isotope": "35Cl", "quadrupole_coupling_size_MHz": 21.4, "highest_NQR_line_MHz": 10.7}, "Cl2": {"Vzz_1e21_V_per_m2": 10.8, "asymmetry": 0.12, "Vzz_axis": "towards a neighbouring Cr", "isotope": "35Cl", "quadrupole_coupling_size_MHz": 21.4, "highest_NQR_line_MHz": 10.7}, "Cl3": {"Vzz_1e21_V_per_m2": 10.5, "asymmetry": 0.09, "Vzz_axis": "towards a neighbouring Cr", "isotope": "35Cl", "quadrupole_coupling_size_MHz": 20.8, "highest_NQR_line_MHz": 10.4}}}, "ground_state": {"method": "r²SCAN+U+rVV10", "program": "dft", "energy_above_hull_meV_per_atom": 28, "magnetic_order": "antiferromagnetic"}, "notes_on_the_results": {"notes": ["By Löwdin's projections, Cl1's p orbital along the axis of Vzz holds 1.73 electrons, and the two across it 1.88 each on average; Cl2's p orbital along the axis of Vzz holds 1.73 electrons, and the two across it 1.88 each on average; Cl3's p orbital along the axis of Vzz holds 1.73 electrons, and the two across it 1.88 each on average. These counts move charge from anions to cations, so they compare only between sites with like neighbours, and to about 0.03 electron. In our tests an imbalance of under 0.2 electron followed the gradient poorly.", "The remaining notes are on the crystal's structure and ground state.", "The spins lie 7.0 Å or more apart and hardly couple, so they would be paramagnetic at all but the lowest temperatures."]}, "run_times": {"this_property": ["r²SCAN+U+rVV10 single point with electric field gradients (20 atoms, 90 k-points, spin-polarised): 2.0 min on 16 vCPUs (Intel Xeon).", "r²SCAN+U+rVV10 single point (20 atoms, 90 k-points, spin-polarised): 2.4 min on 16 vCPUs (Intel Xeon).", "Together these used 72 vCPU-minutes."]}}